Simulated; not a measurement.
{"series": "Wet etching by Cl₂, as an oxidant, with 3 further water molecules: Si–SiH₃, with H or SiH₃ on the centre", "what_changes": "the number of SiH₃ groups on the centre", "about": "These values are gathered from the members' own records, and the series may have further members that aren't given here. A pair of members is compared in the methods that have both. The methods disagree on it if two put it in opposite orders, each by more than any stated margin, and it's otherwise too close to tell if one is within that margin. Signs are counted likewise. A percentage is null where the mean size is within the margin. Agreement between methods doesn't show that they're right.", "quantities": [{"quantity": "the free-energy barrier at 25 °C, in kJ/mol, as the largest rise from the separate reactants, their complex or an intermediate", "methods_and_checks": ["Each cluster is a free molecule, whose name gives the bond that breaks after a dash, or as atoms 1 and 2 of its SMILES, and one step's rate isn't a film's etch rate. The functionals' values are def2-TZVPD single points by PySCF 2.15.1, in SMD water unless another continuum is named, on B3LYP-D4's structures, which a learned potential proposed, and with B3LYP-D4's vibrations. Any CCSD(T) is Psi4 1.11's DLPNO, with MP2's correction to the basis limit and ωB97M-V's solvation. The separate reactants are the cluster alone, and the etchant with its waters, each at 1 mol/L but for water, which is pure. Every method's barrier is along the path whose top is the lowest found by ωB97M-V, though it may start from a minimum beside that path, and every method's highest free energy is on that same path, which needn't be the lowest by the other methods. These calculations missed their check against measurements. ωB97M-V's barriers are 13 kJ/mol (17%) off on average for molecules in water, and order 49 of 53 clearly different pairs rightly, but its differences are about as far off as the measured ones are large. Against films' etch rates it's 27 kJ/mol (30%) off for Si, Ge and their compounds, and 44 (54%) too low for metals' oxides. It orders only 24 of 35 clear pairs of films rightly, and wrongly makes nitride faster than silica in dilute HF, and Ge slower than Si in H₂O₂.", "The products' complex is the lowest oxidised form that was found, which may lie further steps beyond the last saddle."], "members": [{"member": "SiH₃–SiH₃", "note": "Oxidation in one step.", "ωB97M-V": 98.9, "PBE0-D3(BJ)": 83.6, "r²SCAN-D4": 77.8, "LC-ωPBE-D3(BJ)": 109.9, "CCSD(T)": 101.4, "ωB97M-V in C-PCM": 101.3}, {"member": "SiH₂(SiH₃)–SiH₃", "note": "Oxidation in one step.", "ωB97M-V": 101.6, "PBE0-D3(BJ)": 86.0, "r²SCAN-D4": 78.8, "LC-ωPBE-D3(BJ)": 113.3, "CCSD(T)": 103.2, "ωB97M-V in C-PCM": 106.2}, {"member": "SiH(SiH₃)₂–SiH₃", "note": "Oxidation in one step.", "ωB97M-V": 99.1, "PBE0-D3(BJ)": 77.7, "r²SCAN-D4": 66.3, "LC-ωPBE-D3(BJ)": 112.3, "CCSD(T)": 99.0, "ωB97M-V in C-PCM": 104.4}], "agreement": {"margin": 4.0, "all methods": {"on_each_member's_sign": {"agree": 3, "disagree": 0}, "on_each_pair's_order": {"agree": 0, "disagree": 0, "too_close_to_tell": 3}}, "PBE0-D3(BJ) against ωB97M-V": {"on_each_member's_sign": {"agree": 3, "disagree": 0}, "on_each_pair's_order": {"agree": 0, "disagree": 0, "too_close_to_tell": 3}, "mean_difference": -17.4, "mean_absolute_difference_as_percent_of_the_mean_size": 17.5, "mean_absolute_difference_in_changes_between_members_as_percent_of_their_mean_size": null}, "r²SCAN-D4 against ωB97M-V": {"on_each_member's_sign": {"agree": 3, "disagree": 0}, "on_each_pair's_order": {"agree": 0, "disagree": 0, "too_close_to_tell": 3}, "mean_difference": -25.6, "mean_absolute_difference_as_percent_of_the_mean_size": 25.6, "mean_absolute_difference_in_changes_between_members_as_percent_of_their_mean_size": null}, "LC-ωPBE-D3(BJ) against ωB97M-V": {"on_each_member's_sign": {"agree": 3, "disagree": 0}, "on_each_pair's_order": {"agree": 0, "disagree": 0, "too_close_to_tell": 3}, "mean_difference": 12.0, "mean_absolute_difference_as_percent_of_the_mean_size": 12.0, "mean_absolute_difference_in_changes_between_members_as_percent_of_their_mean_size": null}, "CCSD(T) against ωB97M-V": {"on_each_member's_sign": {"agree": 3, "disagree": 0}, "on_each_pair's_order": {"agree": 0, "disagree": 0, "too_close_to_tell": 3}, "mean_difference": 1.33, "mean_absolute_difference_as_percent_of_the_mean_size": 1.4, "mean_absolute_difference_in_changes_between_members_as_percent_of_their_mean_size": null}, "ωB97M-V in C-PCM against ωB97M-V": {"on_each_member's_sign": {"agree": 3, "disagree": 0}, "on_each_pair's_order": {"agree": 0, "disagree": 0, "too_close_to_tell": 3}, "mean_difference": 4.1, "mean_absolute_difference_as_percent_of_the_mean_size": 4.1, "mean_absolute_difference_in_changes_between_members_as_percent_of_their_mean_size": null}}}, {"quantity": "the path's highest free energy above the separate reactants at 25 °C, in kJ/mol", "methods_and_checks": ["Each cluster is a free molecule, whose name gives the bond that breaks after a dash, or as atoms 1 and 2 of its SMILES, and one step's rate isn't a film's etch rate. The functionals' values are def2-TZVPD single points by PySCF 2.15.1, in SMD water unless another continuum is named, on B3LYP-D4's structures, which a learned potential proposed, and with B3LYP-D4's vibrations. Any CCSD(T) is Psi4 1.11's DLPNO, with MP2's correction to the basis limit and ωB97M-V's solvation. The separate reactants are the cluster alone, and the etchant with its waters, each at 1 mol/L but for water, which is pure. Every method's barrier is along the path whose top is the lowest found by ωB97M-V, though it may start from a minimum beside that path, and every method's highest free energy is on that same path, which needn't be the lowest by the other methods. These calculations missed their check against measurements. ωB97M-V's barriers are 13 kJ/mol (17%) off on average for molecules in water, and order 49 of 53 clearly different pairs rightly, but its differences are about as far off as the measured ones are large. Against films' etch rates it's 27 kJ/mol (30%) off for Si, Ge and their compounds, and 44 (54%) too low for metals' oxides. It orders only 24 of 35 clear pairs of films rightly, and wrongly makes nitride faster than silica in dilute HF, and Ge slower than Si in H₂O₂.", "The products' complex is the lowest oxidised form that was found, which may lie further steps beyond the last saddle."], "members": [{"member": "SiH₃–SiH₃", "ωB97M-V": 98.9, "PBE0-D3(BJ)": 83.6, "r²SCAN-D4": 77.8, "LC-ωPBE-D3(BJ)": 109.9, "CCSD(T)": 101.4, "ωB97M-V in C-PCM": 101.3}, {"member": "SiH₂(SiH₃)–SiH₃", "ωB97M-V": 101.6, "PBE0-D3(BJ)": 86.0, "r²SCAN-D4": 78.8, "LC-ωPBE-D3(BJ)": 113.3, "CCSD(T)": 103.2, "ωB97M-V in C-PCM": 106.2}, {"member": "SiH(SiH₃)₂–SiH₃", "ωB97M-V": 99.1, "PBE0-D3(BJ)": 77.7, "r²SCAN-D4": 66.3, "LC-ωPBE-D3(BJ)": 112.3, "CCSD(T)": 99.0, "ωB97M-V in C-PCM": 104.4}], "agreement": {"margin": 4.0, "all methods": {"on_each_member's_sign": {"agree": 3, "disagree": 0}, "on_each_pair's_order": {"agree": 0, "disagree": 0, "too_close_to_tell": 3}}, "PBE0-D3(BJ) against ωB97M-V": {"on_each_member's_sign": {"agree": 3, "disagree": 0}, "on_each_pair's_order": {"agree": 0, "disagree": 0, "too_close_to_tell": 3}, "mean_difference": -17.4, "mean_absolute_difference_as_percent_of_the_mean_size": 17.5, "mean_absolute_difference_in_changes_between_members_as_percent_of_their_mean_size": null}, "r²SCAN-D4 against ωB97M-V": {"on_each_member's_sign": {"agree": 3, "disagree": 0}, "on_each_pair's_order": {"agree": 0, "disagree": 0, "too_close_to_tell": 3}, "mean_difference": -25.6, "mean_absolute_difference_as_percent_of_the_mean_size": 25.6, "mean_absolute_difference_in_changes_between_members_as_percent_of_their_mean_size": null}, "LC-ωPBE-D3(BJ) against ωB97M-V": {"on_each_member's_sign": {"agree": 3, "disagree": 0}, "on_each_pair's_order": {"agree": 0, "disagree": 0, "too_close_to_tell": 3}, "mean_difference": 12.0, "mean_absolute_difference_as_percent_of_the_mean_size": 12.0, "mean_absolute_difference_in_changes_between_members_as_percent_of_their_mean_size": null}, "CCSD(T) against ωB97M-V": {"on_each_member's_sign": {"agree": 3, "disagree": 0}, "on_each_pair's_order": {"agree": 0, "disagree": 0, "too_close_to_tell": 3}, "mean_difference": 1.33, "mean_absolute_difference_as_percent_of_the_mean_size": 1.4, "mean_absolute_difference_in_changes_between_members_as_percent_of_their_mean_size": null}, "ωB97M-V in C-PCM against ωB97M-V": {"on_each_member's_sign": {"agree": 3, "disagree": 0}, "on_each_pair's_order": {"agree": 0, "disagree": 0, "too_close_to_tell": 3}, "mean_difference": 4.1, "mean_absolute_difference_as_percent_of_the_mean_size": 4.1, "mean_absolute_difference_in_changes_between_members_as_percent_of_their_mean_size": null}}}, {"quantity": "the free energy of the whole reaction with the neutral reagent, between separate molecules with no explicit water at 25 °C, in kJ/mol", "methods_and_checks": ["Each cluster is a free molecule, whose name gives the bond that breaks after a dash, or as atoms 1 and 2 of its SMILES, and one step's rate isn't a film's etch rate. The functionals' values are def2-TZVPD single points by PySCF 2.15.1, in SMD water unless another continuum is named, on B3LYP-D4's structures, which a learned potential proposed, and with B3LYP-D4's vibrations. Any CCSD(T) is Psi4 1.11's DLPNO, with MP2's correction to the basis limit and ωB97M-V's solvation. The separate reactants are the cluster alone, and the etchant with its waters, each at 1 mol/L but for water, which is pure.", "Against eight measured equilibria, ωB97M-V's net reactions are 28 kJ/mol (109%) too favourable for the four in which HF replaces a borate's OH, and 6 (47%) off on average for the rest."], "members": [{"member": "SiH₃–SiH₃", "ωB97M-V": -361.0, "PBE0-D3(BJ)": -344.1, "r²SCAN-D4": -354.2, "LC-ωPBE-D3(BJ)": -357.1, "CCSD(T)": -359.1, "ωB97M-V in C-PCM": -358.4}, {"member": "SiH₂(SiH₃)–SiH₃", "ωB97M-V": -355.1, "PBE0-D3(BJ)": -337.9, "r²SCAN-D4": -347.9, "LC-ωPBE-D3(BJ)": -350.8, "CCSD(T)": -352.6, "ωB97M-V in C-PCM": -352.6}, {"member": "SiH(SiH₃)₂–SiH₃", "ωB97M-V": -348.5, "PBE0-D3(BJ)": -331.0, "r²SCAN-D4": -340.9, "LC-ωPBE-D3(BJ)": -343.5, "CCSD(T)": -345.4, "ωB97M-V in C-PCM": -345.9}], "agreement": {"margin": 4.0, "all methods": {"on_each_member's_sign": {"agree": 3, "disagree": 0}, "on_each_pair's_order": {"agree": 3, "disagree": 0}}, "PBE0-D3(BJ) against ωB97M-V": {"on_each_member's_sign": {"agree": 3, "disagree": 0}, "on_each_pair's_order": {"agree": 3, "disagree": 0}, "mean_difference": 17.2, "mean_absolute_difference_as_percent_of_the_mean_size": 4.8, "mean_absolute_difference_in_changes_between_members_as_percent_of_their_mean_size": 4.8}, "r²SCAN-D4 against ωB97M-V": {"on_each_member's_sign": {"agree": 3, "disagree": 0}, "on_each_pair's_order": {"agree": 3, "disagree": 0}, "mean_difference": 7.2, "mean_absolute_difference_as_percent_of_the_mean_size": 2.0, "mean_absolute_difference_in_changes_between_members_as_percent_of_their_mean_size": 6.4}, "LC-ωPBE-D3(BJ) against ωB97M-V": {"on_each_member's_sign": {"agree": 3, "disagree": 0}, "on_each_pair's_order": {"agree": 3, "disagree": 0}, "mean_difference": 4.4, "mean_absolute_difference_as_percent_of_the_mean_size": 1.2, "mean_absolute_difference_in_changes_between_members_as_percent_of_their_mean_size": 8.8}, "CCSD(T) against ωB97M-V": {"on_each_member's_sign": {"agree": 3, "disagree": 0}, "on_each_pair's_order": {"agree": 3, "disagree": 0}, "mean_difference": 2.5, "mean_absolute_difference_as_percent_of_the_mean_size": 0.7, "mean_absolute_difference_in_changes_between_members_as_percent_of_their_mean_size": 9.6}, "ωB97M-V in C-PCM against ωB97M-V": {"on_each_member's_sign": {"agree": 3, "disagree": 0}, "on_each_pair's_order": {"agree": 3, "disagree": 0}, "mean_difference": 2.57, "mean_absolute_difference_as_percent_of_the_mean_size": 0.7, "mean_absolute_difference_in_changes_between_members_as_percent_of_their_mean_size": 0.8}}}]}